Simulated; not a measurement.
{"formula": "BiIrS", "space_group": "P2_13", "property": "point defect", "of": {"defect": "F on S's site"}, "method": {"name": "HSE06 supercell at one k-point, with the atoms held where r²SCAN left them after a search in PBEsol, and corrected for its size", "program": "VASP 6.6.1, with our DFT code for the band gap and the permittivities, our DFT code for the step to the valence-band top, and pydefect 0.10.1 for the correction", "known_error": "Twenty donors' levels were 0.13 eV from measured ones on average, but the eight deeper than 0.1 eV were 0.3 off and the worst 1.2. Any check of this hybrid's levels against measurement, here or in the notes, used r²SCAN's step from the supercell's highest filled level to the valence-band top. None was repeated with the hybrid's own step, which is used here. That step is calculated in our DFT code, and is taken to be the same in VASP."}, "notes": ["Charges from +1 to −1 were calculated, in a supercell of 48 atoms whose images lie 10.7 Å apart. There, at one mean-value k-point, away from Γ, VASP relaxed nine defect structures with PBEsol, and then, with r²SCAN, the best at each charge that the defect held. A relaxation stops, often at its first step in the second functional, once it is predicted to gain under 4 meV more in the first or 8 meV in the second, and that gain is counted. One that runs out of steps may have up to 50 meV left. The size correction (after Kumagai and Oba) uses a static permittivity of 26.", "This method has missed carriers that trap themselves on low-spin Co in its oxides, so it may miss one on Ir here, and a level near a band edge may in truth be deeper.", "Only the nearest neighbours are listed, so longer bonds may be left out.", "The remaining notes are on the crystal's structure and ground state.", "Without spin–orbit coupling, the gap in r²SCAN of a compound of Pb, Bi or Po can be far wider than the real one, as it is in PbTe and Bi₂Te₃.", "With spin–orbit coupling a gap in r²SCAN is usually too narrow, so it needn't be nearer the real one than the gap without."], "caution": "Some of these results are doubtful; see the notes after them.", "values": {"host_band_gap_eV": 1.4, "stable_charges": [1, 0, -1], "transition_levels": [{"charges": "+1/0", "above_valence_band_eV": null, "below_conduction_band_eV": null}, {"charges": "0/-1", "above_valence_band_eV": null, "below_conduction_band_eV": null}]}, "structure": {"cell": {"a": 6.185}, "sites": [["Bi", "4a", 0.3711, 0.3711, 0.3711], ["Ir", "4a", 0.0217, 0.0217, 0.0217], ["S", "4a", 0.6175, 0.6175, 0.6175]], "relaxed_in": "r²SCAN", "starting_structure": "a calculated one from the Materials Project"}, "ground_state": {"method": "r²SCAN", "program": "our DFT code", "energy_above_hull_meV_per_atom": 0, "magnetic_order": "none"}, "notes_on_the_results": {"notes": ["VASP then ran HSE06 on three of the defect's structures and on the perfect cell, with the atoms held. Those are the states that were stable in r²SCAN or might become so, and the hybrid hasn't tested any other charge. The valence-band top is the perfect cell's highest level, moved by HSE06's own step from its k-point to the true top, and the gap of 1.4 eV is HSE06's by our DFT code. These values leave out spin–orbit coupling, which narrows the ground state's gap by 0.18 eV. The step from the perfect cell's highest filled level to the valence-band top is 0.31 eV, by two HSE06 runs in our DFT code on r²SCAN's structures: the perfect supercell at its one k-point, and the crystal's own cell on a k-mesh. Having only one k-point shifts that level, usually downwards through the exact exchange, and counting the step from it cancels that error.", "A carrier is widely spread in the hybrid. In so small a cell its exchange with itself and the size correction then make its level too deep, so that isn't settled.", "As the Fermi level rises through the gap, the defect's charge goes from +1 to 0, then −1. (+1/0) isn't settled, and came out 0.96 eV above the valence-band top and 0.44 eV below the conduction-band bottom. (0/−1) isn't settled, and came out 1.32 eV above the valence-band top and 0.08 eV below the conduction-band bottom.", "Counting from the valence-band top, the study from r²SCAN's energies, in the same gap, has (+1/0) at 1.17 eV; (0/−1) at 1.21 eV.", "At a charge of +1, it has 1 Bi at 2.30 Å and 3 Ir at 2.61 to 2.73 Å, where S had 3 Ir at 2.46 Å and 1 Bi at 2.64 Å, and lies 0.3 Å off the site. At a charge of 0, with one unpaired electron and 50% of the atoms' spin on five Ir, it has 1 Bi at 2.29 Å and 3 Ir at 2.56 to 2.78 Å, where S had 3 Ir at 2.46 Å and 1 Bi at 2.64 Å, and lies 0.4 Å off the site. At a charge of −1, it has 3 Ir at 2.43 to 2.59 Å and 1 Bi at 2.78 Å, where S had 3 Ir at 2.46 Å and 1 Bi at 2.64 Å, and lies 0.5 Å off the site.", "At a charge of 0 a carrier has a wide orbital, which in so small a cell gains up to 0.14 eV too much by exchange with itself, so it may be bound that much less."]}, "run_times": {"this_property": ["Our DFT code, r²SCAN single point (12 atoms, 54 k-points): 10 s on 4 vCPUs (AMD EPYC).", "Our DFT code, HSE06 single point with band energies (12 atoms, 54 k-points, bands at 4 k-points): 89 s on 16 vCPUs (AMD EPYC).", "Our DFT code, r²SCAN single point with band energies (12 atoms, 5×5×5 k-mesh, bands at 4 k-points): 10 s on 4 vCPUs (AMD EPYC).", "Our DFT code, r²SCAN DFPT Γ-point phonons, permittivity and Born charges with their ground state (12 atoms, 5×5×5 k-mesh, further k-points of its own for the field's response): 46 s on 16 vCPUs (AMD EPYC).", "pydefect, finite-size charge corrections, 10 runs: 2 to 3 s each on 4 vCPUs, summing to 23 s.", "Our DFT code, HSE06 single point of the perfect supercell for the step to the valence-band top (48 atoms, 1 k-point): 31 s on 16 vCPUs (Intel Xeon).", "Our DFT code, HSE06 single point with band edges for the step to the valence-band top (12 atoms, 64 k-points): 84 s on 16 vCPUs (Intel Xeon).", "Its runs, timed or not, include those on the perfect crystal, and the semilocal search for the defect's structures."]}}